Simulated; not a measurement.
{"material": "Pt(111) on HfO₂(001) (baddeleyite structure)", "family": "metal films on oxides and halides", "design": {"metal": "Pt(111)", "substrate": "HfO2(001)"}, "interface": "Pt(111) on HfO₂(001) (baddeleyite structure)", "metal_structure": "fcc", "model": "A clean film on a clean face, at 0 K. It is strained to a common cell with at least six of its atoms to a layer, and never to a smaller one or a multiple of that, even where the two lattices match, so it usually meets the face at many different sites. The work of adhesion is the work to part them, or twice the metal's surface energy if that is less. The contact angle follows from it by the Young–Dupré equation.", "method": "r²SCAN+rVV10 with PAW at 450 eV, in the DFT code. The learned potential PET-MAD searched for the face's reconstruction and the film's placing, and DFT relaxed the lowest that it found, with the ceramic's lower half held and the film's outer layers rigid. There is no dipole correction. Each material's crystal and surface energy, and an insulator's band edges, were calculated once beforehand, and aren't among this design's timed runs.", "check_against_measurements": {"summary": "The work of adhesion was compared with published wetting, mostly read at second hand (Harding 1970, Ogino 1973, Li 1992, Gladkikh 2015, and others). Nearly all is of liquid drops, whose works were divided by 0.78, the median ratio of the liquids' measured tensions to the calculated surface energies. On 46 pairs, changes were 0.73 J/m² off, against 0.84 for predicting none, but changes of substrate alone were no better than predicting none, and Fe, Co and Ni on silica came out about 1 J/m² too low. So the least change is supported only for a change of metal. A single contact angle, fitted to all pairs, does better, at 0.60. Pairs that reacted in the laboratory were left out, though some are allowed here, such as Ti on MgO. The angle was not scored, and the height and the barrier are unchecked. Three pairs that were found later, on Y₂O₃ and BaTiO₃, were missed by 0.4 to 0.6 J/m², and leave those figures nearly as they are. Only 16 of the listed crystals were compared, so the rest are unchecked, as are films of Sb, Bi and compounds.", "properties": {"work of adhesion": {"bar": "missed, with an error in a change of 0.73 J/m² where at most 0.45 was allowed, and 73% of signs right where 80% were needed", "least_change_taken_as_resolved": "0.8 J/m²"}}, "failed": {"a work of adhesion's change between two substrates": "an error in a change of 0.68 J/m², against a bar of 0.45 and 0.60 for predicting no change"}}, "known_limit": "The work to part is the strained film's, while the metal's surface energy is the unstrained one. The contact angle, the cap on the work of adhesion and any interface energy therefore mix the two, and may be biased where the strain changes the film's area by over 5%, as it does in this cell. The size of that bias wasn't calculated.", "work_of_adhesion_J_per_m2": 1.4, "work_to_part_J_per_m2": 1.4, "work_to_part_before_sides_relax_J_per_m2": 1.91, "work_to_part_by_PET_MAD_J_per_m2": 0.93, "contact_angle_degrees": 110, "metal_surface_energy_J_per_m2": 2.1, "ceramic_surface_energy_mean_of_both_faces_J_per_m2": 2.01, "first_layer_above_highest_ceramic_atom_angstrom": 1.74, "first_layer_to_nearest_ceramic_atom": {"Pt–O": {"least_angstrom": 2.02, "mean_angstrom": 2.53}, "Pt–Hf": {"least_angstrom": 2.67, "mean_angstrom": 3.14}}, "area_angstrom2": 105.6, "film_principal_strains": [0.0491, 0.0055], "angle_as_laid_between_film_shortest_in_plane_bond_and_face_shortest_repeat_degrees": 14.3, "k_mesh": [3, 3, 1], "electron_barrier_with_HSE06_edges_eV": 2.38, "ceramic_HSE06_gap_on_its_mesh_eV": 5.71, "barrier_range_over_the_middle_atoms_eV": 0.52, "barrier_definition": "The bulk's HSE06 conduction edge, lined up on the electrostatic potential at the slab's middle atoms, less the slab's r²SCAN+rVV10 Fermi level. The range is the span of those atoms' line-ups. That span is between single sites of a thin, relaxed slab, and isn't the mean's error. In 101 test designs the innermost atoms alone moved the mean by at most about 0.25 eV.", "bulk_HSE06_and_r2SCAN_edges_seconds_on_16_CPUs": 60, "structure_relaxed_by_PET_MAD": {"cell_angstrom": [[10.185, 0.0, 0.0], [0.0, 10.368, 0.0], [0.0, 0.0, 29.506]], "elements": ["O", "O", "O", "O", "O", "O", "O", "O", "Hf", "Hf", "Hf", "Hf", "Hf", "Hf", "Hf", "Hf", "O", "O", "O", "O", "O", "O", "O", "O", "O", "O", "O", "O", "O", "O", "O", "O", "Hf", "Hf", "Hf", "Hf", "Hf", "Hf", "Hf", "Hf", "O", "O", "O", "O", "O", "O", "O", "O", "O", "O", "O", "O", "O", "O", "O", "O", "Hf", "Hf", "Hf", "Hf", "Hf", "Hf", "Hf", "Hf", "O", "O", "O", "O", "O", "O", "O", "O", "O", "O", "O", "O", "O", "O", "O", "O", "Hf", "Hf", "Hf", "Hf", "Hf", "Hf", "Hf", "Hf", "O", "O", "O", "O", "O", "O", "O", "O", "Pt", "Pt", "Pt", "Pt", "Pt", "Pt", "Pt", "Pt", "Pt", "Pt", "Pt", "Pt", "Pt", "Pt", "Pt", "Pt", "Pt", "Pt", "Pt", "Pt", "Pt", "Pt", "Pt", "Pt", "Pt", "Pt", "Pt", "Pt", "Pt", "Pt", "Pt", "Pt", "Pt", "Pt", "Pt", "Pt", "Pt", "Pt", "Pt", "Pt", "Pt", "Pt", "Pt", "Pt", "Pt", "Pt", "Pt", "Pt", "Pt", "Pt", "Pt", "Pt", "Pt", "Pt", "Pt", "Pt", "Pt", "Pt", "Pt", "Pt"], "positions_angstrom": [[1.488, 1.514, 5.5], [1.488, 6.698, 5.5], [6.58, 1.514, 5.5], [6.58, 6.698, 5.5], [3.794, 4.166, 5.854], [3.794, 9.35, 5.854], [8.887, 4.166, 5.854], [8.887, 9.35, 5.854], [0.268, 0.239, 6.414], [0.268, 5.422, 6.414], [5.36, 0.239, 6.414], [5.36, 5.422, 6.414], [2.623, 2.762, 6.657], [2.623, 7.946, 6.657], [7.715, 2.762, 6.657], [7.715, 7.946, 6.657], [4.128, 1.546, 7.155], [4.128, 6.73, 7.155], [9.22, 1.546, 7.155], [9.22, 6.73, 7.155], [1.038, 3.871, 7.583], [1.038, 9.055, 7.583], [6.131, 3.871, 7.583], [6.131, 9.055, 7.583], [1.408, 1.202, 8.057], [1.408, 6.386, 8.057], [6.501, 1.202, 8.057], [6.501, 6.386, 8.057], [3.356, 3.508, 8.587], [3.356, 8.692, 8.587], [8.449, 3.508, 8.587], [8.449, 8.692, 8.587], [5.029, 2.372, 8.974], [5.029, 7.555, 8.974], [10.122, 2.372, 8.974], [10.122, 7.555, 8.974], [2.172, 4.947, 9.362], [2.172, 10.131, 9.362], [7.265, 4.947, 9.362], [7.265, 10.131, 9.362], [3.828, 0.927, 9.732], [3.828, 6.111, 9.732], [8.92, 0.927, 9.732], [8.92, 6.111, 9.732], [0.587, 3.844, 10.377], [0.587, 9.028, 10.377], [5.68, 3.844, 10.377], [5.68, 9.028, 10.377], [1.04, 1.312, 10.727], [1.059, 6.506, 10.708], [6.171, 1.328, 10.676], [6.153, 6.503, 10.701], [2.941, 4.227, 11.242], [2.95, 9.411, 11.24], [8.047, 4.236, 11.223], [8.027, 9.417, 11.217], [4.597, 0.224, 11.599], [4.595, 5.381, 11.617], [9.66, 0.201, 11.62], [9.667, 5.423, 11.623], [1.702, 2.822, 12.019], [1.739, 8.003, 12.019], [6.845, 2.818, 12.02], [6.802, 8.002, 12.016], [3.359, 1.621, 12.401], [3.388, 6.787, 12.46], [8.524, 1.636, 12.51], [8.499, 6.879, 12.441], [0.262, 4.006, 12.93], [0.261, 9.156, 12.92], [5.327, 3.929, 12.933], [5.26, 9.111, 12.955], [0.703, 1.38, 13.593], [0.667, 6.56, 13.446], [5.739, 1.287, 13.302], [5.77, 6.469, 13.428], [2.572, 3.56, 13.881], [2.558, 8.718, 13.935], [7.736, 3.688, 13.832], [7.683, 8.897, 13.794], [4.172, 2.408, 14.202], [4.152, 7.542, 14.313], [9.199, 2.417, 14.4], [9.274, 7.743, 14.269], [1.433, 5.031, 14.567], [1.53, 10.237, 14.712], [6.555, 5.027, 14.689], [6.401, 10.156, 14.584], [3.461, 0.75, 15.091], [3.196, 5.967, 15.13], [7.82, 1.143, 15.164], [8.181, 6.267, 15.11], [5.306, 3.572, 15.39], [5.406, 8.642, 15.471], [-0.055, 3.997, 15.37], [-0.222, 9.362, 15.322], [15.18, 13.64, 17.37], [12.454, 12.949, 17.335], [20.012, 12.094, 17.328], [17.321, 11.377, 17.168], [15.92, 16.299, 17.293], [13.16, 15.771, 17.216], [10.427, 14.832, 17.326], [17.905, 14.163, 17.38], [16.644, 18.941, 17.295], [13.787, 18.477, 17.423], [11.144, 17.635, 17.25], [18.633, 16.858, 17.197], [14.416, 10.952, 17.189], [11.829, 20.51, 17.406], [19.424, 19.628, 17.256], [16.79, 13.066, 19.561], [14.101, 12.48, 19.533], [11.367, 11.754, 19.595], [18.814, 10.972, 19.536], [17.466, 15.871, 19.562], [14.74, 15.226, 19.563], [12.05, 14.573, 19.5], [19.5, 13.748, 19.593], [18.153, 18.647, 19.426], [15.447, 17.966, 19.58], [12.696, 17.286, 19.57], [20.146, 16.531, 19.487], [16.092, 20.767, 19.364], [13.423, 20.072, 19.591], [10.687, 19.293, 19.594], [18.37, 12.646, 21.74], [15.654, 11.955, 21.74], [12.938, 11.264, 21.74], [10.222, 10.573, 21.74], [19.049, 15.411, 21.74], [16.333, 14.72, 21.74], [13.617, 14.029, 21.74], [10.901, 13.338, 21.74], [19.728, 18.176, 21.74], [17.012, 17.485, 21.74], [14.296, 16.794, 21.74], [11.58, 16.102, 21.74], [17.691, 20.249, 21.74], [14.975, 19.558, 21.74], [12.259, 18.867, 21.74], [15.201, 13.568, 24.006], [12.485, 12.877, 24.006], [19.954, 12.186, 24.006], [17.238, 11.494, 24.006], [15.88, 16.333, 24.006], [13.164, 15.642, 24.006], [10.448, 14.95, 24.006], [17.917, 14.259, 24.006], [16.559, 19.097, 24.006], [13.843, 18.406, 24.006], [11.127, 17.715, 24.006], [18.596, 17.024, 24.006], [14.522, 10.803, 24.006], [11.806, 20.48, 24.006], [19.275, 19.789, 24.006]]}, "structure_relaxed_by_DFT": {"cell_angstrom": [[10.185, 0.0, 0.0], [0.0, 10.368, 0.0], [0.0, 0.0, 29.506]], "elements": ["O", "O", "O", "O", "O", "O", "O", "O", "Hf", "Hf", "Hf", "Hf", "Hf", "Hf", "Hf", "Hf", "O", "O", "O", "O", "O", "O", "O", "O", "O", "O", "O", "O", "O", "O", "O", "O", "Hf", "Hf", "Hf", "Hf", "Hf", "Hf", "Hf", "Hf", "O", "O", "O", "O", "O", "O", "O", "O", "O", "O", "O", "O", "O", "O", "O", "O", "Hf", "Hf", "Hf", "Hf", "Hf", "Hf", "Hf", "Hf", "O", "O", "O", "O", "O", "O", "O", "O", "O", "O", "O", "O", "O", "O", "O", "O", "Hf", "Hf", "Hf", "Hf", "Hf", "Hf", "Hf", "Hf", "O", "O", "O", "O", "O", "O", "O", "O", "Pt", "Pt", "Pt", "Pt", "Pt", "Pt", "Pt", "Pt", "Pt", "Pt", "Pt", "Pt", "Pt", "Pt", "Pt", "Pt", "Pt", "Pt", "Pt", "Pt", "Pt", "Pt", "Pt", "Pt", "Pt", "Pt", "Pt", "Pt", "Pt", "Pt", "Pt", "Pt", "Pt", "Pt", "Pt", "Pt", "Pt", "Pt", "Pt", "Pt", "Pt", "Pt", "Pt", "Pt", "Pt", "Pt", "Pt", "Pt", "Pt", "Pt", "Pt", "Pt", "Pt", "Pt", "Pt", "Pt", "Pt", "Pt", "Pt", "Pt"], "positions_angstrom": [[1.488, 1.514, 5.5], [1.488, 6.698, 5.5], [6.58, 1.514, 5.5], [6.58, 6.698, 5.5], [3.794, 4.166, 5.854], [3.794, 9.35, 5.854], [8.887, 4.166, 5.854], [8.887, 9.35, 5.854], [0.268, 0.239, 6.414], [0.268, 5.422, 6.414], [5.36, 0.239, 6.414], [5.36, 5.422, 6.414], [2.623, 2.762, 6.657], [2.623, 7.946, 6.657], [7.715, 2.762, 6.657], [7.715, 7.946, 6.657], [4.128, 1.546, 7.155], [4.128, 6.73, 7.155], [9.22, 1.546, 7.155], [9.22, 6.73, 7.155], [1.038, 3.871, 7.583], [1.038, 9.055, 7.583], [6.131, 3.871, 7.583], [6.131, 9.055, 7.583], [1.408, 1.202, 8.057], [1.408, 6.386, 8.057], [6.501, 1.202, 8.057], [6.501, 6.386, 8.057], [3.356, 3.508, 8.587], [3.356, 8.692, 8.587], [8.449, 3.508, 8.587], [8.449, 8.692, 8.587], [5.029, 2.372, 8.974], [5.029, 7.555, 8.974], [10.122, 2.372, 8.974], [10.122, 7.555, 8.974], [2.172, 4.947, 9.362], [2.172, 10.131, 9.362], [7.265, 4.947, 9.362], [7.265, 10.131, 9.362], [3.828, 0.927, 9.732], [3.828, 6.111, 9.732], [8.92, 0.927, 9.732], [8.92, 6.111, 9.732], [0.587, 3.844, 10.377], [0.587, 9.028, 10.377], [5.68, 3.844, 10.377], [5.68, 9.028, 10.377], [1.037, 1.315, 10.701], [1.058, 6.509, 10.684], [6.172, 1.334, 10.652], [6.153, 6.51, 10.683], [2.931, 4.252, 11.241], [2.941, 9.435, 11.241], [8.039, 4.253, 11.22], [8.018, 9.434, 11.223], [4.6, 0.238, 11.598], [4.595, 5.397, 11.618], [9.659, 0.216, 11.628], [9.659, 5.442, 11.625], [1.688, 2.83, 12.01], [1.741, 8.005, 12.012], [6.846, 2.822, 12.029], [6.794, 8.009, 12.03], [3.371, 1.669, 12.333], [3.396, 6.817, 12.418], [8.512, 1.643, 12.481], [8.5, 6.906, 12.41], [0.252, 4.03, 12.902], [0.259, 9.166, 12.903], [5.322, 3.956, 12.923], [5.238, 9.126, 12.949], [0.691, 1.385, 13.528], [0.656, 6.571, 13.402], [5.734, 1.303, 13.264], [5.767, 6.49, 13.4], [2.527, 3.537, 13.873], [2.527, 8.684, 13.927], [7.723, 3.67, 13.825], [7.644, 8.883, 13.81], [4.143, 2.415, 14.171], [4.132, 7.532, 14.321], [9.194, 2.405, 14.409], [9.272, 7.756, 14.265], [1.407, 5.045, 14.535], [1.526, 10.235, 14.663], [6.53, 5.015, 14.664], [6.35, 10.16, 14.57], [3.477, 0.714, 14.971], [3.223, 5.89, 15.02], [7.771, 1.136, 15.109], [8.158, 6.265, 15.04], [5.307, 3.527, 15.347], [5.331, 8.679, 15.479], [-0.088, 4.007, 15.308], [-0.267, 9.422, 15.252], [15.189, 13.634, 17.328], [12.495, 12.955, 17.299], [20.048, 12.107, 17.232], [17.351, 11.387, 17.14], [15.949, 16.315, 17.224], [13.21, 15.763, 17.132], [10.462, 14.815, 17.249], [17.916, 14.184, 17.328], [16.739, 18.95, 17.22], [13.763, 18.459, 17.312], [11.124, 17.579, 17.09], [18.66, 16.841, 17.108], [14.457, 10.95, 17.151], [11.865, 20.509, 17.323], [19.462, 19.644, 17.193], [16.806, 13.034, 19.472], [14.109, 12.458, 19.47], [11.385, 11.731, 19.49], [18.852, 10.959, 19.443], [17.488, 15.883, 19.467], [14.733, 15.238, 19.472], [12.046, 14.584, 19.431], [19.534, 13.738, 19.492], [18.183, 18.625, 19.358], [15.44, 17.972, 19.452], [12.692, 17.288, 19.454], [20.158, 16.538, 19.394], [16.124, 20.726, 19.325], [13.451, 20.07, 19.486], [10.714, 19.272, 19.48], [18.38, 12.632, 21.619], [15.664, 11.94, 21.619], [12.948, 11.249, 21.619], [10.232, 10.558, 21.619], [19.059, 15.396, 21.619], [16.343, 14.705, 21.619], [13.627, 14.014, 21.619], [10.911, 13.323, 21.619], [19.738, 18.161, 21.619], [17.022, 17.47, 21.619], [14.306, 16.779, 21.619], [11.59, 16.087, 21.619], [17.701, 20.235, 21.619], [14.985, 19.543, 21.619], [12.269, 18.852, 21.619], [15.211, 13.553, 23.885], [12.495, 12.862, 23.885], [19.964, 12.171, 23.885], [17.248, 11.48, 23.885], [15.89, 16.318, 23.885], [13.174, 15.627, 23.885], [10.458, 14.936, 23.885], [17.927, 14.244, 23.885], [16.569, 19.083, 23.885], [13.853, 18.391, 23.885], [11.138, 17.7, 23.885], [18.606, 17.009, 23.885], [14.532, 10.788, 23.885], [11.816, 20.465, 23.885], [19.285, 19.774, 23.885]]}, "run_times": ["search of a film's placings with PET-MAD (156 atoms): 192 s on 16 vCPUs (AMD EPYC).", "r²SCAN+rVV10 relaxation of a slab, 5 runs (60 to 156 atoms): 110 to 1,496 s each on 16 vCPUs (AMD EPYC, Intel Xeon).", "r²SCAN+rVV10 levels of a slab (156 atoms): 229 s on 16 vCPUs (AMD EPYC)."]}